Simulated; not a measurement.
{"material": "amorphous Hf₅₆La₃₇Si₇ oxide", "nominal_atomic_percent": {"Hf": 19.89, "La": 13.14, "O": 64.48, "Si": 2.49}, "how_its_cells_were_made": "The learned potential PET-MAD-S 1.6 cooled 6 melts of about 100 atoms (starting temperature 4300 to 4500 K) at 95 to 99 K/ps, with its pressure corrected to DFT's, to 45% of their starting temperature, and then to 300 K in a few ps. VASP, in r²SCAN+rVV10 without spin, then relaxed each glass's atoms and volume at 0 K. Springs kept the hot anions from pairing. So fast a quench leaves more disorder than a real glass has, and the composition may really crystallise or unmix.", "cell": "Number 3 of 6. One cell's values scatter about the glass's.", "atoms_in_the_cell": {"Hf": 20, "La": 14, "O": 65, "Si": 2}, "structure": {"method": "A learned potential's quench, last relaxed in r²SCAN+rVV10 by our DFT code.", "cubic_cell_side_angstrom": 11.107, "positions_angstrom": {"Hf": [[9.93, 4.63, 4.88], [10.59, 0.24, 8.0], [2.94, 1.43, 2.78], [6.86, 0.89, 3.01], [9.14, 2.33, 10.35], [5.77, 3.04, 0.57], [10.63, 7.57, 3.73], [0.98, 5.03, 2.29], [1.99, 2.8, 5.75], [6.4, 0.23, 9.44], [10.51, 2.09, 2.82], [4.39, 10.51, 0.7], [10.8, 6.11, 10.58], [4.8, 0.85, 5.73], [5.55, 2.88, 7.87], [2.6, 3.21, 0.26], [2.66, 8.43, 2.38], [4.64, 8.97, 8.01], [5.82, 6.58, 6.74], [0.34, 3.7, 8.26]], "La": [[2.68, 6.29, 5.13], [8.27, 8.45, 9.6], [5.39, 6.79, 0.22], [5.65, 8.44, 3.84], [0.06, 10.47, 0.76], [0.58, 10.46, 4.89], [8.24, 5.21, 8.61], [3.2, 5.41, 8.85], [8.29, 5.33, 1.9], [5.38, 3.96, 3.81], [2.61, 0.64, 8.73], [8.09, 9.47, 6.18], [8.25, 2.09, 6.1], [0.48, 8.01, 7.74]], "O": [[1.01, 10.35, 7.17], [6.62, 0.03, 4.97], [7.74, 6.92, 7.03], [5.37, 2.05, 9.75], [6.67, 9.66, 8.35], [7.51, 3.15, 8.08], [0.5, 0.08, 9.76], [8.15, 3.87, 4.65], [0.81, 0.63, 2.81], [4.07, 2.97, 1.82], [4.91, 1.4, 3.68], [3.76, 7.14, 7.16], [9.6, 9.09, 4.44], [6.54, 9.43, 0.06], [7.62, 3.49, 10.89], [6.89, 2.78, 2.32], [9.09, 6.32, 4.04], [10.73, 6.45, 1.65], [3.4, 8.43, 4.18], [5.95, 5.01, 1.54], [0.61, 8.04, 10.44], [5.37, 4.86, 7.72], [2.95, 1.1, 0.42], [5.68, 7.28, 8.98], [4.52, 10.4, 9.75], [8.84, 1.23, 3.48], [1.84, 4.47, 6.87], [0.72, 7.96, 5.39], [5.75, 8.56, 6.2], [10.19, 4.08, 2.66], [4.58, 8.56, 1.6], [1.36, 4.9, 0.31], [10.0, 4.45, 6.9], [10.19, 4.17, 9.94], [0.73, 8.95, 2.69], [7.09, 10.05, 2.56], [10.12, 1.68, 0.84], [9.95, 2.14, 8.5], [7.18, 7.61, 1.9], [5.87, 2.68, 5.79], [0.52, 5.69, 4.23], [3.12, 7.06, 10.7], [8.3, 0.54, 9.9], [0.94, 5.71, 8.9], [3.98, 10.53, 6.94], [9.65, 9.51, 8.08], [5.33, 6.19, 4.81], [2.47, 6.44, 2.58], [4.25, 4.27, 10.68], [0.94, 1.88, 7.28], [9.67, 0.24, 6.17], [9.05, 9.27, 0.78], [6.2, 0.91, 7.53], [3.69, 2.19, 7.06], [9.89, 6.92, 8.87], [3.06, 3.92, 4.43], [2.42, 9.48, 0.4], [2.6, 8.85, 8.87], [5.83, 0.83, 0.97], [1.97, 3.04, 9.46], [0.08, 2.82, 4.75], [1.51, 2.99, 2.09], [2.66, 1.05, 4.83], [3.41, 10.6, 2.5], [8.63, 6.26, 10.88]], "Si": [[2.21, 8.34, 10.36], [7.55, 9.1, 1.34]]}}, "density": {"method": "The volume that VASP's r²SCAN+rVV10 gave after the learned potential's quench.", "known_error": "It was 4% from the measured density (root mean square) in 45 oxide glasses and dense films.", "g_per_cm3": 8.01}, "thermal_conductivity": {"method": "Calculated by the harmonic theory of Allen and Feldman, in r²SCAN+rVV10 without spin, by our plane-wave PAW DFT code. That relaxed the cell's atoms again at its volume, to 0.003 eV/Å, and found its force constants by perturbation theory, at 500 eV and Γ. They were interpolated to 4×4×4 wavevectors, with the long-ranged forces of the Born charges. A mode's diffusivity sums its couplings to the others by the heat flux, and we gave that sum's delta function a Gaussian's standard deviation of 1 meV, which is four spacings of the lower half of the modes. The modes have Bose–Einstein statistics, and the structure is frozen at every temperature. Anharmonicity, the long free paths of sound waves, any electrons' heat and a film's interfaces are left out.", "known_error": "It usually reads low, and it failed its check on films. For about 55 bulk oxide glasses at room temperature, it gave a median 0.8 of the measured value, and 0.65 to 1.1 for eight in ten. About a quarter of those were measured as diffusivities, which we multiplied by our own heat capacities. For 19 oxide and nitride films the median was 0.8 too, but that range was 0.5 to 1.6, and it predicted the changes between one laboratory's films no better than assuming none. In–Zn and In–Ga–Zn oxides read 0.45 to 0.75, and no oxide of Hf or Zr could be checked. Other temperatures are nearly unchecked, and the cold values can be much lower still, as Si₃N₄'s was at 100 K.", "at_300_k_w_per_m_k": 0.771, "along_x_y_and_z_at_300_k_w_per_m_k": [0.703, 0.777, 0.832], "by_temperature_w_per_m_k": {"100 K": 0.4, "150 K": 0.544, "200 K": 0.648, "250 K": 0.721, "300 K": 0.771, "400 K": 0.831, "500 K": 0.864, "600 K": 0.884}}, "dielectric_response": {"method": "Perturbation theory in r²SCAN+rVV10 by our DFT code, on a shifted 2×2×2 mesh, with the ions' part from the harmonic modes at Γ. One soft mode can dominate that part in a cell.", "known_error": "These weren't themselves checked against measurements. In 356 oxide cells both constants were a median 2% above those of a method in VASP, whose static constant erred by about 25% against measured oxides. That one was 1.6 to 1.8 times too high for five of nine films with much La or Zr, and only 0.4 to 0.6 of the four highest measured constants, those of Nb₂O₅, SrTa₂O₆, LaLuO₃ and a bismuth borate.", "electronic_dielectric_constant": 4.31, "static_dielectric_constant": 24.5, "mean_born_charges_e": {"Hf": 4.87, "La": 4.23, "O": -2.51, "Si": 3.29}}, "run_times": ["r²SCAN+rVV10 relaxation, perturbation theory with a field and Allen–Feldman sums in our DFT code (101 atoms): 894 s on 16 vCPUs (AMD EPYC)."]}